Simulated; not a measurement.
{"formula": "Pt2Si", "space_group": "I4/mmm", "property": "Seebeck coefficient against doping and temperature", "of": {"carriers": "electrons"}, "method": {"name": "Boltzmann equation at a constant relaxation time, on HSE06's bands with spin–orbit coupling, as our own script fitted them to its levels and r²SCAN's", "program": "The DFT code and BoltzTraP2 26.3.1", "known_error": "In our tests on five undoped semimetals at 300 K, it had the wrong sign in two, and missed the measured coefficients by 8 to 79 μV/K, while it gave another, Fe₂VAl, a false gap of about 1 eV. In later tests with the DFT code on ScAs and WSi₂, whose bands overlap by over 1 eV, it had the right signs, and missed their small coefficients by up to 7 μV/K. Our only test on a doped crystal whose bands overlap by over 0.1 eV in r²SCAN was Cu₃SbSe₄, which is really a semiconductor, and there it missed measured coefficients by up to 370 μV/K."}, "notes": ["Each mass is that of one parabolic band with as many electrons and the same conductivity or Seebeck coefficient. Those are of the electrons alone, and count the undoped crystal's own among them.", "The values without an axis are for grains of all orientations side by side.", "While one sign of carrier conducts, the coefficient depends on how the relaxation time changes with energy, and not on its length. The second set of values has scattering in proportion to the density of states, which in doped crystals missed measurements by more, nearly always falling short, and sometimes had the wrong sign. Among undoped semimetals it had the measured sign in CoSi, NbP, NbAs, TaAs and ScAs, but on r²SCAN's bands not in Fe₂VAl.", "Doping only moves the Fermi level in the static crystal's bands, which is crude at 10²¹ per cm³. Phonon drag and polarons are left out, and whether the crystal can be so doped or so heated isn't calculated."], "caution": "Some of these results are doubtful; see the notes after them.", "values": {"seebeck_coefficient_microvolt_per_K": null}, "structure": {"cell": {"a": 3.945, "c": 5.952}, "sites": [["Pt", "4d", 0, 0.5, 0.25], ["Si", "2a", 0, 0, 0]], "relaxed_in": "r²SCAN", "starting_structure": "a measured one from the Crystallography Open Database"}, "ground_state": {"method": "r²SCAN", "program": "dft", "energy_above_hull_meV_per_atom": 0, "magnetic_order": "none"}, "notes_on_the_results": {"notes": ["The fit to HSE06's levels misses by more than our check allows. The interpolation misses further points by about 18 meV, which is more than our check allows. So the figures are only a guide, and aren't counted as this crystal's values.", "The bands are r²SCAN's, corrected by a fit to HSE06's own levels at 116 k-points. Near the edges the fit misses a point that is left out of it by about 44 meV, on average.", "The bands have an overlap of 4.07 eV, against an overlap of 3.63 eV in r²SCAN with spin–orbit coupling. A narrow gap or an overlap can change much with the method, and these results with it.", "Within 0.3 eV of their bottom, the conduction bands have minima at the zone-boundary point k = (0.5, 0.5, 0) (2 valleys). Here k is in the reciprocal axes of the conventional cell. Valleys with a barrier of under 15 meV between them count as one.", "BoltzTraP2 interpolated the bands from 751 k-points that symmetry leaves distinct, and misses further points in and around the overlap by about 18 meV.", "If the real crystal has a gap, even HSE06 may leave it too narrow or closed, since the structure was relaxed without one, which can move the bonds that set it.", "The undoped crystal's own electrons and holes change the coefficient by 10 μV/K or more up to 10²¹ per cm³ at 300 K, up to 10²¹ at 600 K and up to 10²¹ at 900 K, and the second set's often at heavier doping and lower temperature too. Those values hang on the overlap, and on giving electrons and holes the same relaxation time.", "The undoped values hang on the overlap, and the coefficient above all on the assumption that electrons and holes have the same relaxation time.", "The highest power factor is sought among the dopings of 10¹⁷ to 10²¹ per cm³ that give the coefficient the carriers' own sign, and leave the Fermi level within 0.5 eV of the overlap. At 300, 600 and 900 K it is still rising at one of those limits. At 300, 600 and 900 K its coefficient is under 100 μV/K in size, so the carriers' own conduction of heat would leave a poor thermoelectric."]}, "run_times": {"this_property": ["r²SCAN+SOC single point with band energies, 7 runs (3 atoms, 1,152 k-points): from 9 s (bands at 3 k-points) to 18 s (bands at 143 k-points) on 4 vCPUs (AMD EPYC), summing to 88 s.", "r²SCAN+SOC single point with band energies, 2 runs (3 atoms, 1,152 k-points): 8 s (bands at 160 k-points) and 9 s (bands at 253 k-points) on 16 vCPUs (AMD EPYC).", "Gaussian-process model of a hybrid's correction to the bands, 5 runs: 1 s each on 4 vCPUs (Intel Xeon), summing to 5 s.", "HSE06+SOC single point with band energies, 4 runs (3 atoms, 6×6×6 k-mesh, light settings): from 2.3 min (bands at 20 k-points) to 2.9 min (bands at 26 k-points) on 16 vCPUs (AMD EPYC), summing to 10 min.", "BoltzTraP2, band interpolation and Boltzmann transport (3 atoms, 8 bands, 751 irreducible k-points): 51 s on 4 vCPUs (Intel Xeon).", "BoltzTraP2, band interpolation and search for valleys (3 atoms, 8 bands, 751 irreducible k-points): 42 s on 4 vCPUs (Intel Xeon).", "Together these used 3.0 vCPU-hours."]}}